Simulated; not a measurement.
{"formula": "V6CrGa", "space_group": "Amm2", "property": "electric field gradients and quadrupole couplings", "method": {"name": "r²SCAN", "program": "dft", "known_error": "In our tests on 74 crystals, none a known magnet or with a U, 83 quadrupole couplings lay typically 10% from the measured ones, but small ones can be far off, and in four salts with nearly degenerate d orbitals Fe's Mössbauer splittings were mostly 1.6 to 3 times too large."}, "notes": ["The gradients are for atoms at rest. Vzz is the tensor's principal value of largest size. A coupling is the size of eQVzz/h, for the isotope's tabulated quadrupole moment Q (Stone, IAEA, INDC(NDS)-0833, 2021). A site's number counts its element's sites in the structure's order.", "The gradients are those of the magnetic state, whose order, uneven filling of the orbitals or slight distortion can give a site a gradient or an asymmetry that the structure's symmetry forbids. Where it makes a site's atoms differ, the largest is given. An NQR line leaves out the hyperfine field of that order, which would split it.", "The remaining notes are on the crystal's structure and ground state.", "r²SCAN puts the magnetic metals Cr, Fe and Co too low in energy beside many of their compounds, so one that has been made can seem unstable, most of all where that element is among its competing phases."], "caution": "Some of these results are doubtful; see the notes after them.", "structure": {"cell": {"a": 4.146, "b": 5.97, "c": 8.508}, "sites": [["V", "2a", 0, 0, 0], ["V", "2b", 0.5, 0, 0.2548], ["V", "4d", 0, 0.2298, 0.2562], ["V", "4e", 0.5, 0.2446, 0.5051], ["Cr", "2a", 0, 0, 0.512], ["Ga", "2b", 0.5, 0, 0.7578]], "relaxed_in": "r²SCAN", "starting_structure": "a calculated one from the Alexandria database"}, "values": {"sites": {"V1": {"Vzz_1e21_V_per_m2": -1.65, "asymmetry": 0.34, "isotope": "51V", "quadrupole_coupling_size_MHz": 2.07, "highest_NQR_line_MHz": 0.439}, "V2": {"Vzz_1e21_V_per_m2": 4.77, "asymmetry": 0.05, "isotope": "51V", "quadrupole_coupling_size_MHz": 6.0, "highest_NQR_line_MHz": 1.29}, "V3": {"Vzz_1e21_V_per_m2": -1.66, "asymmetry": 0.57, "isotope": "51V", "quadrupole_coupling_size_MHz": 2.09, "highest_NQR_line_MHz": 0.432}, "V4": {"Vzz_1e21_V_per_m2": 2.09, "asymmetry": 0.55, "isotope": "51V", "quadrupole_coupling_size_MHz": 2.62, "highest_NQR_line_MHz": 0.544}, "Cr": {"Vzz_1e21_V_per_m2": -2.61, "asymmetry": 0.12, "isotope": "53Cr", "quadrupole_coupling_size_MHz": 9.48, "highest_NQR_line_MHz": 4.75}, "Ga": {"Vzz_1e21_V_per_m2": -1.42, "asymmetry": 0.68, "Vzz_axis": "along c", "isotope": "69Ga", "quadrupole_coupling_size_MHz": 5.87, "highest_NQR_line_MHz": 3.15}}}, "ground_state": {"method": "r²SCAN", "program": "dft", "energy_above_hull_meV_per_atom": 69, "magnetic_order": "antiferromagnetic", "kind_of_order_is_decided_in_this_method": false}, "notes_on_the_results": {"notes": ["By Löwdin's projections, Ga's p orbital along the axis of Vzz holds 1.02 electrons, and the two across it 0.98 each on average. These counts move charge from anions to cations, so they compare only between sites with like neighbours, and to about 0.03 electron. In our tests an imbalance of under 0.2 electron followed the gradient poorly.", "At V1, V2, V3, V4 and Cr, a coarser mesh of k-points may change the gradient by up to a quarter, or by 0.04 × 10²¹ V/m² where it is small.", "The remaining notes are on the crystal's structure and ground state.", "Another structure of this formula, one from OQMD in space group Pm-3, lies 36 meV per atom below the crystal.", "The magnetic order is undecided, since the lowest states are too close to rank with confidence. DFT often gives a metal weak moments that the real one lacks, so this one's may not be real."]}, "run_times": {"this_property": ["r²SCAN single point with electric field gradients, 2 runs (16 atoms, spin-polarised): 3.8 min (420 k-points) and 5.9 min (880 k-points) on 16 vCPUs (Intel Xeon).", "r²SCAN single point (16 atoms, 432 k-points, spin-polarised): 3.5 min on 16 vCPUs (Intel Xeon).", "Together these used 3.5 vCPU-hours."]}}